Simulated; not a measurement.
{"material": "amorphous HfAl₂O₅", "defect": "interstitial B", "method": "These results are calculated by density functional theory, in the hybrid HSE06 unless a key names another functional. The film is modelled by 6 periodic cells, with no surface, which were chosen from 8 for a low energy and a wide gap. First the learned potential PET-MAD-S 1.6 quenched them from the melt at about 70 K/ps, with springs to keep hot anions from pairing. r²SCAN then aged each by keeping whichever of over 100 local disturbances lowered it, and r²SCAN+rVV10 relaxed it to zero stress. Plain r²SCAN then relaxed its atoms once more. Each site is a random hollow of a cell. The film only relaxes about the defect, and isn't melted or annealed with it, so an impurity that was there during growth may be bonded otherwise. The search can move the defect by a bond or more, and to another place at each charge. Our plane-wave PAW DFT code relaxed each charge at fixed volume and spin, first in r²SCAN (500 eV) from distorted starts and from the neighbouring charges' structures, and then in HSE06 (450 eV) from the best of those, at the k-point (¼, ¼, ¼), with Γ too for the band edges. Spin–orbit coupling and zero-point motion are left out. Charged cells have Kumagai and Oba's correction, and vertical levels that of Gake et al., both in our own code, with the film's dielectric constants from perturbation theory in r²SCAN, at Γ in one to three of its cells.", "known_error": "In our tests, mostly on vacancies, H and main-group guests in oxides and nitrides, a site's thermodynamic level in HSE06 moved by 0.05 eV in VASP at the same structures (root mean square), by 0.2 in a cell four times as large, and by 0.2 with 60% more starts, which moved a mean of six sites by 0.1. Most hardly moved, and a few by 1 eV or more. Those starts moved HSE06's vertical levels by 0.4 eV, and formation energies in both HSE06 and r²SCAN by 0.2, apart from two sites in Si₃N₄. Where we compared them, HSE06's gaps of such cells lay from about 1.5 eV under measured ones (SiO₂ and AlN) to about 1 over (Nb₂O₅), so whether a level near an edge is in a real film's gap isn't settled.", "check_against_measurements": "In HSE06, eleven vertical levels in amorphous oxides were 0.9 eV from measured absorption, photoemission and detrapping energies (root mean square), which misses our bar of 0.6, though an absorption also has the attraction that these leave out. The error in a change was 1.2 eV, against 2.1 for predicting none. HSE06's thermodynamic levels in two silicate glasses failed against redox potentials in melts: under 80% of pairs were in order, and changes were worse than predicting none. A melt compensates each charge and these cells don't, and the errors follow the defect's charge, by about 1 eV for each unit.", "definitions": "A level is the Fermi level at which two relaxed charges are equal in energy, whatever barrier lies between them. A vertical level keeps the atoms of its first charge, and has no attraction between electron and hole. Each method's edges are its own highest filled and lowest empty levels of the same cell with nothing added. They can be tail states, and they and the film's own traps can lie on the miscoordinated atoms that a fast quench leaves. U is the level at which a charge gains an electron less that at which it loses one. It is given only at sites where every carrier is on or beside the defect, and the spin on the B changes in both steps with no bond between anions made or broken, so its mean needn't be the difference of the mean levels. A carrier counts as spread if under about half of it lies in a sphere of 15 atoms' volume. So small a cell can't hold a shallow, hydrogen-like state. A state with no unpaired electron is spin-restricted. Each method has its own state of each charge, which is the lowest that it found, except that one with a spread carrier has to be 0.7 eV lower to count, and one with a carrier trapped elsewhere 0.5 eV. Charges that weren't tried can be lower, as the film itself can trap further carriers. A bond is any contact within 0.45 Å of the covalent radii's sum that no third atom bridges at over 80°. Formation energies have the Fermi level at the method's own valence edge, and exchange atoms with α-rhombohedral B. They leave out what the glass itself gained, where undoing the defect shows a gain. If the B held all the change, its formal valence would be the charge. An atom's spin or share is that in its Voronoi cell.", "charges_tried": ["+3", "+2", "+1"], "site": "1 of 6", "place_angstrom": [9.09, 9.73, 7.69], "the_host_cells_atoms_by_number_of_bonds_in_r2scan": {"Al": {"4": 7, "5": 19, "6": 2}, "Hf": {"5": 1, "6": 4, "7": 8, "8": 1}, "O": {"2": 2, "3": 48, "4": 20}}, "structure_before_relaxing_made_from_the_r2scan_host": {"lattice_angstrom": [[10.701, 0.429, -0.087], [0.432, 10.55, 0.058], [-0.091, 0.06, 11.03]], "positions_angstrom": {"Al1": [8.18, 1.33, 3.96], "Al2": [1.84, 8.14, 5.42], "Al3": [6.03, 7.65, 1.26], "Al4": [7.5, 6.1, 3.25], "Al5": [4.05, 1.26, 1.24], "Al6": [1.04, 1.0, 4.58], "Al7": [5.02, 3.07, 10.17], "Al8": [5.67, 1.06, 7.17], "Al9": [3.54, 5.79, 11.49], "Al10": [9.41, 4.62, 0.32], "Al11": [4.93, 4.91, 3.36], "Al12": [7.87, 7.43, 9.69], "Al13": [9.04, 1.75, 6.68], "Al14": [6.92, 3.25, 7.72], "Al15": [5.75, 8.58, 8.24], "Al16": [3.57, 0.97, 8.9], "Al17": [7.53, 7.32, 6.59], "Al18": [1.52, 2.68, 6.97], "Al19": [4.56, 9.72, 5.93], "Al20": [3.55, 9.8, 3.42], "Al21": [8.38, 9.15, 2.15], "Al22": [6.75, 5.09, 10.49], "Al23": [5.56, 7.41, 4.66], "Al24": [1.27, 4.99, 5.55], "Al25": [7.17, 3.0, 2.05], "Al26": [10.53, 2.21, 2.16], "Al27": [9.54, 9.46, 4.95], "Al28": [5.02, 1.67, 4.08], "Hf29": [1.59, 10.29, 7.63], "Hf30": [3.28, 8.94, -0.15], "Hf31": [6.68, 10.73, 10.71], "Hf32": [8.6, 4.65, 5.59], "Hf33": [10.26, 10.85, 10.45], "Hf34": [10.01, 4.77, 8.39], "Hf35": [0.98, 8.99, 2.26], "Hf36": [10.34, 6.63, 2.71], "Hf37": [1.98, 3.88, 2.41], "Hf38": [4.54, 4.37, 6.23], "Hf39": [2.85, 7.07, 8.22], "Hf40": [10.35, 7.93, 7.48], "Hf41": [1.39, 2.87, 10.62], "Hf42": [0.49, 6.99, 10.68], "O43": [7.77, 4.12, 0.75], "O44": [2.21, -0.12, 9.38], "O45": [5.91, 6.91, 2.87], "O46": [2.28, 8.47, 3.8], "O47": [3.92, 5.57, 7.66], "O48": [8.78, 2.19, 2.43], "O49": [4.36, 7.45, 0.81], "O50": [1.09, 3.23, 8.57], "O51": [11.25, 6.41, 8.71], "O52": [6.91, 9.18, 9.52], "O53": [6.84, 9.27, 1.28], "O54": [7.34, 1.5, 7.35], "O55": [7.25, 6.62, 4.98], "O56": [9.96, 6.26, 0.68], "O57": [0.4, 1.39, 6.24], "O58": [4.9, 4.82, 10.82], "O59": [1.22, 8.4, 8.51], "O60": [2.63, 2.28, 1.32], "O61": [0.47, 9.01, 6.15], "O62": [5.11, 2.75, 7.21], "O63": [5.61, 2.14, 0.77], "O64": [2.95, 10.68, 4.95], "O65": [8.56, 2.8, 5.08], "O66": [6.7, 4.52, 6.45], "O67": [4.15, 0.7, 2.89], "O68": [4.6, 5.9, 4.83], "O69": [1.1, 2.42, 3.57], "O70": [1.18, 7.02, 1.69], "O71": [2.02, 4.62, 0.33], "O72": [8.42, 10.05, 3.61], "O73": [3.07, 8.68, 6.64], "O74": [6.48, 3.74, 9.33], "O75": [4.26, 8.16, 9.1], "O76": [5.04, 10.22, 7.71], "O77": [9.79, 9.53, 1.17], "O78": [8.03, 0.95, 10.65], "O79": [5.19, 0.65, 5.5], "O80": [3.66, 5.06, 2.17], "O81": [6.91, 6.78, 0.01], "O82": [4.58, 10.53, 11.15], "O83": [8.78, 3.42, 7.53], "O84": [1.17, 5.21, 3.82], "O85": [10.11, 3.74, 10.13], "O86": [3.32, 2.5, 9.88], "O87": [9.06, 6.25, 7.04], "O88": [5.36, 1.34, 9.22], "O89": [10.69, 4.52, 6.23], "O90": [0.11, 0.19, 3.27], "O91": [10.96, 1.52, 0.46], "O92": [6.58, 1.87, 3.36], "O93": [1.4, 6.61, 6.29], "O94": [8.47, 5.59, 9.7], "O95": [8.94, 0.54, 5.42], "O96": [8.76, 8.59, 6.32], "O97": [2.52, 6.86, 10.29], "O98": [2.85, 9.69, 1.76], "O99": [2.57, 1.3, 7.43], "O100": [10.47, 8.35, 3.78], "O101": [6.9, 7.16, 8.23], "O102": [4.43, 3.36, 4.22], "O103": [6.62, 4.52, 2.99], "O104": [9.51, 8.24, 9.44], "O105": [2.5, 3.84, 6.05], "O106": [8.4, 7.4, 2.43], "O107": [5.84, 8.25, 6.37], "O108": [10.1, 0.73, 8.36], "O109": [1.08, 8.97, 11.05], "O110": [10.76, 3.94, 1.51], "O111": [9.09, 5.32, 3.73], "O112": [4.79, 8.92, 4.29], "B113": [9.09, 9.73, 7.69]}}, "gap_in_hse06_ev": 5.98, "gap_in_r2scan_ev": 4.72, "levels": [{"charges": "+3/+2", "above_valence_edge_in_hse06_ev": 4.87, "below_conduction_edge_in_hse06_ev": 1.11, "above_valence_edge_in_r2scan_ev": 3.96, "notes_on_hse06": ["Here a carrier lies mainly on the film's atoms beyond the defect's first neighbours at charge +2, in a trap that the film has anyway or that the defect made."]}, {"charges": "+2/+1", "above_valence_edge_in_hse06_ev": 4.37, "below_conduction_edge_in_hse06_ev": 1.61, "above_valence_edge_in_r2scan_ev": 3.53, "notes_on_hse06": ["Here a carrier lies mainly on the film's atoms beyond the defect's first neighbours at charge +2, in a trap that the film has anyway or that the defect made."]}, {"charges": "+3/+1", "above_valence_edge_in_hse06_ev": 4.62, "below_conduction_edge_in_hse06_ev": 1.36, "above_valence_edge_in_r2scan_ev": 3.75}], "vertical_levels": [{"from_charge": "+1", "to_charge": "+2", "above_valence_edge_in_hse06_ev": 0.39, "below_conduction_edge_in_hse06_ev": 5.59}], "states_in_hse06": [{"charge": "+3", "unpaired_electrons": 0, "lowest_of_the_charges_tried_at_fermi_levels": "below 4.62 eV", "formation_energy_in_r2scan_ev": -8.66, "correction_included_in_hse06_ev": 1.19, "bonds_of_the_added_B": "O at 1.36, O at 1.37, O at 1.39 Å", "unpaired_electrons_tried_in_either_method": [0], "starts": {"HSE06": 1, "r²SCAN": 10}, "largest_force_ev_per_angstrom": 0.044, "relaxed_positions_of_atoms_that_moved_over_0.15_angstrom": {"Al1": [8.02, 1.37, 3.79], "Al4": [7.38, 6.25, 3.53], "Al6": [0.87, 0.98, 4.5], "Al7": [4.99, 3.35, 10.35], "Al9": [3.56, 5.97, 11.47], "Al10": [9.37, 4.81, 0.25], "Al11": [4.88, 5.13, 3.27], "Al13": [8.98, 1.44, 6.98], "Al14": [7.06, 3.33, 7.79], "Al15": [5.89, 8.42, 8.14], "Al16": [3.51, 0.97, 9.07], "Al17": [7.63, 6.54, 6.73], "Al18": [1.72, 2.53, 6.9], "Al19": [3.97, 10.31, 5.83], "Al23": [5.27, 7.45, 5.01], "Al24": [1.55, 4.95, 5.53], "Al25": [7.02, 3.16, 2.03], "Al26": [10.3, 2.66, 2.05], "Al27": [9.87, 9.63, 4.7], "Al28": [4.82, 1.77, 3.97], "Hf29": [1.52, 10.26, 7.8], "Hf31": [6.64, 10.55, 10.53], "Hf32": [9.04, 4.21, 5.57], "Hf33": [10.2, 10.93, 10.62], "Hf34": [10.22, 4.63, 8.41], "Hf36": [10.29, 6.43, 2.63], "Hf37": [2.27, 3.88, 2.47], "Hf38": [4.6, 4.64, 6.6], "Hf39": [3.15, 7.27, 8.07], "Hf40": [10.43, 7.77, 7.51], "Hf41": [1.55, 2.82, 10.59], "O44": [1.96, 0.2, 9.56], "O45": [5.76, 6.96, 2.96], "O47": [3.78, 5.41, 8.14], "O48": [8.64, 2.29, 2.41], "O49": [4.46, 7.63, 0.74], "O50": [1.19, 2.91, 8.53], "O52": [7.03, 8.97, 9.52], "O54": [7.35, 1.58, 7.57], "O55": [6.98, 6.95, 5.14], "O56": [9.85, 6.49, 0.56], "O57": [0.55, 1.2, 6.27], "O58": [4.95, 5.01, 10.91], "O61": [0.33, 8.82, 6.17], "O62": [5.36, 2.93, 7.12], "O63": [5.59, 2.31, 0.78], "O64": [2.93, 10.95, 4.56], "O65": [8.78, 2.25, 5.18], "O66": [7.12, 4.72, 6.53], "O67": [4.36, 0.54, 2.77], "O68": [4.49, 5.77, 4.89], "O69": [0.82, 2.33, 3.41], "O73": [2.82, 9.09, 6.57], "O75": [4.3, 8.68, 9.02], "O76": [6.69, 9.71, 6.99], "O77": [9.79, 9.67, 1.28], "O79": [4.87, 0.95, 5.56], "O80": [3.58, 5.4, 2.15], "O82": [4.55, 10.7, 11.01], "O83": [8.97, 3.28, 7.54], "O85": [10.34, 3.92, 10.26], "O86": [3.51, 2.59, 9.8], "O87": [9.35, 5.99, 6.92], "O88": [5.19, 0.68, 8.74], "O89": [11.02, 4.29, 6.17], "O90": [-0.18, -0.21, 3.8], "O91": [10.81, 1.73, 0.57], "O92": [6.46, 2.06, 3.46], "O93": [1.7, 6.57, 6.29], "O95": [8.41, -0.09, 6.04], "O96": [8.55, 8.26, 6.72], "O97": [2.63, 6.99, 10.24], "O99": [2.84, 1.0, 7.32], "O100": [10.52, 8.21, 3.75], "O101": [6.9, 6.93, 8.27], "O102": [4.01, 3.34, 3.53], "O105": [2.78, 3.77, 6.11], "O107": [4.88, 7.5, 6.83], "O108": [9.95, 0.65, 8.39], "O110": [10.45, 4.4, 1.73], "O111": [8.97, 5.4, 4.0], "O112": [4.72, 9.08, 4.65], "B113": [7.98, 9.5, 6.62]}}, {"charge": "+2", "unpaired_electrons": 1, "carriers": "some trapped elsewhere in the film", "formation_energy_in_r2scan_ev": -4.69, "correction_included_in_hse06_ev": 0.78, "bonds_of_the_added_B": "O at 1.36, O at 1.37, O at 1.38 Å", "atoms_with_most_spin": [{"atom": "Hf37", "spin": 0.36, "from_the_added_atom_angstrom": 8.3, "bonds": "O at 2.09, O at 2.10, O at 2.15, O at 2.22, O at 2.26, O at 2.30, O at 2.59 Å"}, {"atom": "Hf41", "spin": 0.25, "from_the_added_atom_angstrom": 7.5, "bonds": "O at 2.05, O at 2.06, O at 2.08, O at 2.17, O at 2.17, O at 2.36 Å"}], "unpaired_electrons_tried_in_either_method": [1], "starts": {"HSE06": 2, "r²SCAN": 25}, "largest_force_ev_per_angstrom": 0.012, "relaxed_positions_of_atoms_that_moved_over_0.15_angstrom": {"Al1": [8.04, 1.38, 3.78], "Al2": [1.63, 8.09, 5.29], "Al4": [7.35, 6.27, 3.54], "Al5": [4.21, 1.25, 1.24], "Al6": [0.88, 0.99, 4.48], "Al7": [4.99, 3.34, 10.35], "Al9": [3.54, 5.95, 11.48], "Al10": [9.32, 4.86, 0.29], "Al11": [4.79, 4.91, 3.32], "Al13": [8.96, 1.44, 6.99], "Al14": [7.05, 3.32, 7.8], "Al15": [5.88, 8.4, 8.13], "Al16": [3.49, 0.98, 9.07], "Al17": [7.61, 6.52, 6.75], "Al18": [1.69, 2.53, 6.93], "Al19": [3.95, 10.28, 5.81], "Al20": [3.68, 9.73, 3.34], "Al23": [5.27, 7.43, 4.94], "Al24": [1.53, 4.93, 5.55], "Al25": [7.02, 3.17, 2.03], "Al26": [10.3, 2.7, 1.98], "Al27": [9.87, 9.65, 4.74], "Al28": [4.82, 1.72, 3.98], "Hf29": [1.52, 10.23, 7.77], "Hf31": [6.65, 10.55, 10.51], "Hf32": [9.03, 4.21, 5.6], "Hf33": [10.22, 10.89, 10.61], "Hf34": [10.21, 4.6, 8.48], "Hf36": [10.3, 6.42, 2.67], "Hf37": [2.13, 3.84, 2.38], "Hf38": [4.59, 4.63, 6.6], "Hf39": [3.14, 7.28, 8.02], "Hf40": [10.42, 7.75, 7.54], "Hf41": [1.55, 2.81, 10.68], "O44": [1.97, 0.16, 9.55], "O45": [5.82, 7.1, 3.0], "O47": [3.76, 5.42, 8.12], "O48": [8.64, 2.29, 2.39], "O49": [4.44, 7.62, 0.76], "O50": [1.13, 2.88, 8.56], "O52": [7.03, 8.96, 9.5], "O54": [7.33, 1.57, 7.59], "O55": [6.97, 6.93, 5.17], "O56": [9.84, 6.52, 0.58], "O57": [0.55, 1.19, 6.25], "O58": [4.94, 5.0, 10.9], "O60": [2.79, 2.21, 1.26], "O61": [0.3, 8.87, 6.25], "O62": [5.35, 2.91, 7.12], "O64": [2.95, 10.97, 4.52], "O65": [8.77, 2.24, 5.2], "O66": [7.1, 4.7, 6.55], "O67": [4.43, 0.48, 2.77], "O68": [4.5, 5.73, 4.87], "O69": [0.8, 2.32, 3.38], "O73": [2.78, 9.07, 6.52], "O75": [4.3, 8.67, 9.0], "O76": [6.68, 9.7, 7.0], "O77": [9.81, 9.67, 1.31], "O78": [7.94, 0.85, 10.57], "O79": [4.86, 0.92, 5.57], "O80": [3.59, 5.33, 2.14], "O82": [4.58, 10.67, 11.01], "O83": [8.95, 3.26, 7.57], "O85": [10.31, 3.93, 10.34], "O86": [3.51, 2.58, 9.79], "O87": [9.33, 5.96, 6.96], "O88": [5.17, 0.67, 8.73], "O89": [11.01, 4.27, 6.19], "O90": [-0.17, -0.23, 3.83], "O91": [10.82, 1.68, 0.56], "O92": [6.47, 2.07, 3.47], "O93": [1.64, 6.57, 6.29], "O95": [8.38, -0.1, 6.05], "O96": [8.54, 8.25, 6.74], "O97": [2.66, 7.0, 10.23], "O99": [2.82, 0.99, 7.32], "O100": [10.65, 8.2, 3.93], "O101": [6.88, 6.91, 8.29], "O102": [4.01, 3.26, 3.59], "O103": [6.52, 4.65, 3.02], "O105": [2.76, 3.77, 6.14], "O106": [8.41, 7.43, 2.62], "O107": [4.88, 7.49, 6.8], "O108": [9.95, 0.63, 8.39], "O110": [10.3, 4.47, 1.83], "O111": [8.93, 5.41, 4.05], "O112": [4.72, 9.07, 4.65], "B113": [7.97, 9.49, 6.63]}}, {"charge": "+1", "unpaired_electrons": 0, "carriers": "on or beside the defect", "lowest_of_the_charges_tried_at_fermi_levels": "above 4.62 eV", "formation_energy_in_r2scan_ev": -1.16, "correction_included_in_hse06_ev": 0.2, "bonds_of_the_added_B": "O at 1.36, O at 1.39, Al at 2.06 Å", "other_minima": [{"uncorrected_energy_over_this_in_hse06_ev": 0.13, "unpaired_electrons": 0}], "unpaired_electrons_tried_in_either_method": [0, 2], "starts": {"HSE06": 2, "r²SCAN": 30}, "largest_force_ev_per_angstrom": 0.027, "relaxed_positions_of_atoms_that_moved_over_0.15_angstrom": {"Al1": [8.02, 1.34, 3.82], "Al4": [7.33, 6.19, 3.47], "Al8": [5.4, 1.33, 7.22], "Al9": [3.49, 5.75, 11.29], "Al10": [9.36, 4.77, 0.2], "Al11": [4.82, 5.04, 3.15], "Al13": [8.86, 1.45, 7.03], "Al14": [6.99, 3.39, 7.72], "Al15": [6.73, 9.09, 7.89], "Al16": [3.5, 0.75, 9.29], "Al17": [7.66, 6.57, 6.59], "Al18": [1.87, 2.52, 6.98], "Al19": [4.26, 10.21, 5.93], "Al23": [5.18, 7.33, 4.87], "Al24": [1.48, 4.94, 5.5], "Al25": [7.04, 3.12, 2.01], "Al26": [10.32, 2.62, 2.12], "Al27": [9.89, 9.54, 4.76], "Al28": [4.8, 1.83, 3.92], "Hf29": [1.61, 10.3, 7.88], "Hf30": [3.22, 8.95, 0.02], "Hf32": [9.02, 4.19, 5.54], "Hf33": [10.28, 10.94, 10.6], "Hf34": [10.2, 4.63, 8.37], "Hf35": [0.94, 8.85, 2.36], "Hf36": [10.26, 6.41, 2.59], "Hf37": [2.18, 3.91, 2.36], "Hf38": [4.45, 4.91, 6.67], "Hf39": [3.26, 7.48, 8.13], "Hf40": [10.51, 7.74, 7.43], "Hf41": [1.45, 2.64, 10.53], "O44": [1.62, 0.56, 9.73], "O45": [5.72, 6.91, 2.89], "O46": [2.4, 8.35, 3.84], "O47": [3.63, 5.53, 8.3], "O48": [8.65, 2.28, 2.44], "O49": [4.5, 7.62, 0.68], "O50": [1.19, 3.05, 8.49], "O52": [7.06, 9.16, 9.63], "O54": [7.14, 1.64, 7.36], "O55": [6.91, 6.92, 5.06], "O56": [9.84, 6.44, 0.52], "O57": [0.71, 1.22, 6.33], "O61": [0.47, 8.86, 6.16], "O62": [5.2, 3.17, 7.27], "O64": [2.97, 10.82, 4.7], "O65": [8.78, 2.25, 5.17], "O66": [7.12, 4.77, 6.5], "O67": [4.3, 0.56, 2.78], "O68": [4.4, 5.68, 4.73], "O69": [0.83, 2.29, 3.48], "O73": [2.93, 9.06, 6.63], "O75": [3.71, 9.28, 9.11], "O76": [5.46, 10.05, 7.26], "O77": [9.78, 9.66, 1.29], "O79": [4.78, 1.22, 5.53], "O80": [3.55, 5.39, 2.02], "O82": [4.47, 10.67, 11.1], "O83": [8.9, 3.26, 7.54], "O85": [10.24, 3.82, 10.19], "O87": [9.33, 5.99, 6.91], "O88": [5.28, 1.19, 9.12], "O89": [10.94, 4.32, 6.13], "O90": [-0.15, -0.26, 3.84], "O91": [10.78, 1.71, 0.65], "O92": [6.46, 2.03, 3.41], "O93": [1.62, 6.56, 6.27], "O95": [8.59, -0.05, 6.07], "O96": [8.85, 8.27, 6.12], "O97": [2.63, 7.0, 10.27], "O98": [2.75, 9.72, 1.87], "O99": [2.91, 1.08, 7.54], "O100": [10.44, 8.19, 3.67], "O101": [7.04, 7.3, 8.05], "O102": [3.98, 3.33, 3.36], "O104": [9.57, 8.15, 9.28], "O105": [2.74, 3.84, 6.12], "O107": [4.67, 7.11, 6.66], "O108": [9.93, 0.67, 8.38], "O110": [10.49, 4.35, 1.7], "O111": [8.92, 5.38, 3.96], "O112": [4.81, 9.03, 4.62], "B113": [8.32, 9.45, 6.63]}}]}